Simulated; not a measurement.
{"property": "capture of carriers at a defect's level", "host": "diamond", "formula": "C", "space_group": "Fd-3m", "defect": "Na on a site of C", "symbol": "Na_C", "level": "(-2/-3)", "series": ["Capture at the levels of Na_C in diamond", "Capture at the (-2/-3) level of Na_C in diamond, alone and with a neighbouring defect", "Capture at the (-2/-3) level of defects on a site of C in diamond", "Capture at the (-2/-3) level of Na on a group-IV site, in several hosts"], "method": "Every value is calculated by DFT, and not measured, in our plane-wave PAW DFT code. Each is under its method's name: the screened hybrid HSE06; DD-r²SCAN, which is r²SCAN with a share of 1/ε∞ = 0.173 of unscreened exact exchange; the middle-range hybrid HISS; or plain r²SCAN, whose gap is too narrow. The cell has 216 sites, on r²SCAN's lattice, with a shifted 2×2×2 k-mesh and smooth cutoffs centred on 390 eV (HSE06, DD-r²SCAN, HISS and r²SCAN). Each charge's start came from a search of many sites, shapes and spins in r²SCAN and HSE06. HSE06 relaxed those starts. To find two states that a downhill path joins, one charge's structure is then given the other charge and relaxed. Each method relaxed both states at those spins, and followed each along the line through the minima, with closed shells kept unpolarised. Lower electronic states were searched for at both minima's structures, and not at the other points. The points take a looser SCF tolerance than the default, which moved a test's energy by under 0.2 meV. Where the carrier leaves its orbital on the defect, the difference of the two curves is extended as a straight line. Levels have Kumagai and Oba's correction (Phys. Rev. B 89, 195205), and count from that method's own band edges. Cross-sections follow Alkauskas, Yan and Van de Walle (Phys. Rev. B 90, 075202), on each method's anharmonic curves. All take HSE06's electron–phonon coupling with the bands within 26 meV of the edge, uncorrected for the cell's charge, and a point charge's Sommerfeld factor at HSE06's harmonic mean mass. That analysis is by our own code. There is no spin–orbit coupling, dispersion term, vibrational entropy or narrowing of the gap by vibrations.", "lab_check": {"result": "This kind missed most of the marks that were set before it was compared with measurements. Only its levels passed. The figures are HSE06's, mostly for Si, Ge and GaN, and no gate oxide or silicon nitride was checked.", "levels": "Passed in HSE06 and DD-r²SCAN, and missed in the other two. 55 of 57 were found, and missed by 0.13 eV on average (10% of the gap), and by up to 0.67. DD-r²SCAN's missed by 0.13, HISS's by 0.18 and r²SCAN's by 0.28. Differences within a host missed by 0.14 eV, which is 90% of their mean size, though those over 0.2 eV had the right sign in 93% of pairs. The only three in oxides (Ga₂O₃ and ZnO) were all about 0.4 eV too shallow (34 to 71% of their depth). HSE06's gaps of GaN and AlN are 8% too narrow, and the other hybrids' 5 to 16% too wide. Oxides' gaps may be further off.", "relaxation_energies": "Missed. 20 were too large by 0.17 eV on average (53% of the measured mean), as an offset and not a factor, and the other hybrids' were larger still. In GaN about 0.07 eV of that comes from how the measured ones are defined. Changes within a host were good to 28%, and those over 0.1 eV had the right sign in 96% of pairs. Ten phonon energies were 37% too low, largely as they leave out the ions beyond the cell.", "light": "Missed. All 16 energies were too low, by 0.45 eV on average (17%; DD-r²SCAN's missed by 12% and HISS's by 11%) and by up to 1.3 in ZnO, though changes over 0.2 eV within a host all had the right sign. Ten widths in GaN were within 11% on average, but their order was unreliable.", "cross_sections": "Missed badly. 30 of 44 got a value. The 16 that release under three times their relaxation energy were off by a median factor of 10, and by up to 10⁵. The other 14 were off by a median factor of about 6,000, and by up to 10¹⁰ or more, nearly all too low, as were all 7 at attractive centres.", "barriers": "Missed. The cross-sections' own had a value for only 11, which missed by 0.02 eV on average, or as much as their size. Of the 16 classical barriers on the curves, 8 were under 0.1 eV, and the rest were 0.12 to 2.3 eV. So a high barrier or a small cross-section here doesn't show that the real capture is slow."}, "known_error": "A random sample, of 69 levels of 25 defects, was repeated in HSE06 in a cell about twice as large, at one k-point. In gaps over 2 eV the levels moved by 0.3% of the gap on average, the relaxation energies by 1.5% of their mean and the barriers by 5% of theirs. In narrower gaps those were 1.3%, 7% and 27%, the last mostly in a few cases. Cross-sections typically moved under twofold, but at worst by over 10⁵ (in Ge). By the later, fuller set of those repeats, about one in nine distances between the minima, and one in seven Huang–Rhys factors, moved by 10% or more. Searching 26 crossings in all coordinates changed their barriers by about 20% of their mean, and lowered 5 by over 0.1 eV. In a small cell, VASP's HSE06 repeated 172 sums of the two relaxation energies to 0.3% of their mean in the wider gaps, and to 0.5% in the narrower. In one more it ended in another electronic state, and was 55% higher. A barrier that rests on an extended curve is rough. Searching 47 defects again, with three times the random moves, found a state that was over 0.1 eV lower at 5 of their 154 stable charges (3%), all in oxides.", "definitions": "Q is the mass-weighted distance along the straight line from the higher charge's minimum (x = 0) to the lower's (x = 1). A charge's relaxation energy is its energy at the other's structure above its own minimum. Its phonon energy is from the cell's curvature along Q about that minimum, and its Huang–Rhys factor counts the phonons in its relaxation. A barrier on the curves is the least classical energy at which the two states meet, with the carrier at its band's edge. Tunnelling or a crossing off the line can make a real activation energy far lower, and a repulsive centre's field adds to it. Marcus's is (released − λ)²/4λ, for the mean relaxation energy λ, where the two are within twofold. A capture is inverted if it releases more than the final charge's relaxation energy. Light's energies are vertical ones, between the level and that band's edge. They're given where they lie in the gap and both charges keep the carrier on the defect, and don't show that it glows. A width is at half height, for a Gaussian. It takes one vibration along the line for all those in the cell, and so is narrower than they would give wherever soft and stiff ones both take part. A cross-section is for direct capture by many phonons alone, into one final structure, and is the coefficient over √(3kT/m), with the density-of-states mass. It leaves out capture through excited or hydrogen-like states, other vibrations, Auger capture and light, so a real one can be far larger. The carrier is taken to be in its band, though many oxides trap holes by themselves. A host's atom between the sites, with an empty site beside it, has sometimes just swung aside by about 1 Å, with its bonds whole. A small v is a vacancy.", "notes_with_values_in_HSE06_unless_they_name_another_method": ["Some of these results are doubtful; see the notes after them."], "band_gap_eV": {"HSE06": 5.29, "DD-r²SCAN": 5.59, "HISS": 6.02, "r²SCAN": 4.36}, "level_above_valence_band_eV": {"HSE06": 4.8, "DD-r²SCAN": 5.0, "HISS": 5.28, "r²SCAN": 4.3}, "distance_between_the_minima_u½Å": {"HSE06": 0.71, "DD-r²SCAN": 0.84, "HISS": 0.86, "r²SCAN": 0.67}, "longest_move_of_an_atom_Å": {"HSE06": 0.12, "DD-r²SCAN": 0.15, "HISS": 0.15, "r²SCAN": 0.12}, "states": [{"charge": -2, "net_spin_μB": 1, "structure_in_HSE06": "One Na lies on a 4-fold site of C, with 12 C at 1.85 to 2.56 Å. Only an atom's twelve nearest neighbours are counted, and others may be as near as the last.", "relaxation_is_a_rough_one_from_an_extended_curve_in": "r²SCAN", "relaxation_energy_eV": {"HSE06": 0.11, "DD-r²SCAN": 0.14, "HISS": 0.16}, "phonon_energy_meV": {"HSE06": 43, "DD-r²SCAN": 43, "HISS": 44, "r²SCAN": 34}, "Huang_Rhys_factor": {"HSE06": 2.4, "DD-r²SCAN": 3.3, "HISS": 3.6, "r²SCAN": 1.3}}, {"charge": -3, "net_spin_μB": 0, "structure_in_HSE06": "One Na lies on a 4-fold site of C, with 12 C at 1.90 to 2.55 Å. Only an atom's twelve nearest neighbours are counted, and others may be as near as the last.", "relaxation_energy_eV": {"HSE06": 0.11, "DD-r²SCAN": 0.14, "HISS": 0.15, "r²SCAN": 0.1}, "phonon_energy_meV": {"HSE06": 43, "DD-r²SCAN": 40, "HISS": 41, "r²SCAN": 43}, "Huang_Rhys_factor": {"HSE06": 2.6, "DD-r²SCAN": 3.4, "HISS": 3.6, "r²SCAN": 2.2}}], "electron_capture": {"reaction": "Na_C(-2) + e⁻ → Na_C(-3)", "centre": "repulsive", "energy_released_eV": {"HSE06": 0.5, "DD-r²SCAN": 0.59, "HISS": 0.74, "r²SCAN": 0.06}, "barrier_on_the_curves_eV": {"DD-r²SCAN": "not found, as the level stops moving", "HISS": "not found, as the level stops moving", "r²SCAN": 0.0}, "Marcus's_barrier_eV": {"HSE06": 0.35, "DD-r²SCAN": 0.36, "HISS": 0.56}, "emitted_light_eV": {"HSE06": 0.39, "DD-r²SCAN": 0.45, "HISS": 0.59}, "its_width_at_0_K_eV": {"HSE06": 0.16, "DD-r²SCAN": 0.17, "HISS": 0.18}, "absorbed_light_that_frees_the_carrier_eV": {"HSE06": 0.6, "DD-r²SCAN": 0.73, "HISS": 0.9}, "doubts_on_the_cross_section": "In HSE06 the capture releases over three times its relaxation energy, where one vibration gives far too little, and other routes usually take over. A point charge overstates the repulsion of so heavy or weakly screened a carrier.", "direct_multiphonon_cross_section_at_300_K_cm²": {"HSE06": 3.2e-24, "r²SCAN": 1.3e-21}, "in_HSE06": {"coupling_eV_per_u½Å": 0.028, "coupling_taken_at": "Na_C(-3)", "Sommerfeld_factor_at_300_K": 1.8e-06, "coefficient_at_300_K_cm³_per_s": 5.4e-17, "cross_section_cm²": {"150 K": "under 1e-24", "450 K": 5.3e-23}, "its_activation_energy_near_300_K_eV": 0.18}}, "hole_capture": {"reaction": "Na_C(-3) + h⁺ → Na_C(-2)", "centre": "attractive", "energy_released_eV": {"HSE06": 4.8, "DD-r²SCAN": 5.0, "HISS": 5.28, "r²SCAN": 4.3}, "barrier_rests_on_an_extended_curve_in": "HSE06, DD-r²SCAN and HISS", "barrier_on_the_curves_eV": {"HSE06": "over 2.5", "DD-r²SCAN": "over 2.5", "HISS": "over 2.5", "r²SCAN": "not found, as the level stops moving"}, "Marcus's_barrier_eV": {"HSE06": "over 2.5", "DD-r²SCAN": "over 2.5", "HISS": "over 2.5"}, "emitted_light_eV": {"HSE06": 4.69, "DD-r²SCAN": 4.85, "HISS": 5.12}, "its_width_at_0_K_eV": {"HSE06": 0.15, "DD-r²SCAN": 0.17, "HISS": 0.19}, "absorbed_light_that_frees_the_carrier_eV": {"HSE06": 4.91, "DD-r²SCAN": 5.13, "HISS": 5.42}, "doubts_on_the_cross_section": "In HSE06 the capture releases over three times its relaxation energy, where one vibration gives far too little, and other routes usually take over. An attractive centre often captures much faster through its hydrogen-like states.", "direct_multiphonon_cross_section_at_300_K_cm²": {"HSE06": "under 1e-24", "DD-r²SCAN": "under 1e-24", "HISS": "under 1e-24"}, "in_HSE06": {"coupling_eV_per_u½Å": 0.014, "coupling_taken_at": "Na_C(-2)", "Sommerfeld_factor_at_300_K": 48.0}}, "agreement_between_methods": {"the_level_lies": {"in the gap's upper half": "HSE06, DD-r²SCAN, HISS and r²SCAN"}, "the_electron's_capture_is": {"inverted": "HSE06, DD-r²SCAN and HISS", "not inverted": "r²SCAN"}, "the_hole's_capture_is": {"inverted": "HSE06, DD-r²SCAN, HISS and r²SCAN"}, "range_of_λ_among_the_hybrids_as_percent_of_its_mean": 35}, "atoms_in_HSE06": {"orbital_that_takes_the_carrier": "By Löwdin's projections at x = 0.5 and one k-point, which can make like atoms differ, it has 56% on C1 (mostly p), and 3% on the half of the atoms that is furthest from the defect.", "bonds_and_near_distances_that_change_most_Å_from_-2_to_-3": ["C9–Na1 2.650 → 2.553", "C8–Na1 2.650 → 2.553", "C10–Na1 2.650 → 2.553", "C6–Na1 2.461 → 2.552", "C7–Na1 2.462 → 2.552", "C5–Na1 2.461 → 2.552"], "columns": "atom | place at x = 0, in Å from the defect's middle | move to x = 1, in Å | moments at x = 0 and 1, in μB", "nearest_atoms": ["Na1 | 0.00 0.00 0.00 | -0.07 -0.07 -0.07 | 0.06 0.00", "C1 | 1.07 1.07 1.07 | -0.04 -0.04 -0.04 | 0.47 0.00", "C2 | -1.15 -1.15 1.00 | -0.02 -0.02 0.02 | 0.03 0.00", "C3 | 1.00 -1.15 -1.15 | 0.02 -0.02 -0.02 | 0.03 0.00", "C4 | -1.15 1.00 -1.15 | -0.02 0.02 -0.02 | 0.03 0.00", "C5 | 1.74 1.74 -0.06 | -0.01 -0.01 0.02 | 0.03 0.00", "C6 | -0.06 1.74 1.74 | 0.02 -0.01 -0.01 | 0.03 0.00", "C7 | 1.74 -0.06 1.74 | -0.01 0.02 -0.01 | 0.03 0.00", "C8 | -1.87 -0.04 -1.87 | 0.00 0.01 0.00 | 0.00 0.00", "C9 | -0.04 -1.87 -1.87 | 0.01 0.00 0.00 | 0.00 0.00", "C10 | -1.87 -1.87 -0.04 | 0.00 0.00 0.01 | 0.00 0.00"]}, "curves_in_HSE06": {"columns": "x | Q in u½Å | the cell's energy in eV above its own minimum, of Na_C(-2) | of Na_C(-3). Brackets mark a point that the curve leaves out, as one charge's electrons are changing their state there or before it, and a dash one that wasn't obtained.", "points": ["-4.09 | -2.90 | 2.630 | 3.051", "-3.14 | -2.22 | 1.431 | 1.929", "-2.17 | -1.54 | 0.631 | 1.102", "-1.12 | -0.80 | 0.157 | 0.491", "0.00 | 0.00 | 0.000 | 0.109", "0.25 | 0.18 | 0.007 | 0.062", "0.50 | 0.35 | 0.027 | 0.028", "0.75 | 0.53 | 0.061 | 0.007", "1.00 | 0.71 | 0.106 | 0.000", "2.13 | 1.51 | (0.221) | 0.144", "3.29 | 2.34 | – | 0.614", "4.42 | 3.13 | – | 1.422", "5.52 | 3.92 | – | 2.629"]}, "host_crystal": {"primitive_cell_Å": ["0.0000 1.7799 -1.7799", "-1.7799 -1.7799 0.0000", "0.0000 1.7799 1.7799"], "supercell_matrix": [[-3, 0, 3], [-3, 0, -3], [-3, -6, -3]], "nearest_image_Å": 10.7, "means_over_directions_in_r²SCAN": {"optical_permittivity": 5.78, "static_permittivity": 5.78}, "masses_of_one_band_and_valley_in_HSE06": {"electron": {"density_of_states": 0.48, "harmonic_mean": 0.37}, "hole": {"density_of_states": 0.61, "harmonic_mean": 0.33}}}, "notes_on_the_results": {"notes_with_values_in_HSE06_unless_they_name_another_method": ["In HSE06, DD-r²SCAN, HISS and r²SCAN the charge correction of Na_C(-3) is large or fits poorly, so the level is less sure.", "In DD-r²SCAN and HISS the level stops moving along the line before it reaches the conduction band. An excited state, which an extended curve may follow, or other motions could still take it there, so this doesn't show that electrons are captured slowly.", "In r²SCAN the level stops moving along the line before it reaches the valence band. An excited state, which an extended curve may follow, or other motions could still take it there, so this doesn't show that holes are captured slowly.", "In r²SCAN the curves leave out one or more points at or between the minima, from where the energy or slope breaks from their trend, so barriers beyond that are less sure."]}, "run_times": ["HSE06 relaxation and search for lower electronic states in our DFT code, 3 runs (216 atoms): 22 to 40 s each on one H100.", "HSE06 in our DFT code: both charges' relaxations, the points of both curves, and the searches for lower electronic states (216 atoms): 208 s on one H100.", "HSE06 relaxation of the perfect supercell, and band edges in the primitive cell, in our DFT code (216 atoms): 9 s on one H200.", "HSE06 electron–phonon couplings with the band edges in our DFT code (216 atoms): 115 s on one H100.", "DD-r²SCAN in our DFT code: both charges' relaxations, the points of both curves, and the searches for lower electronic states (216 atoms): 201 s on one H100.", "DD-r²SCAN relaxation of the perfect supercell, and band edges in the primitive cell, in our DFT code (216 atoms): 15 s on one H200.", "HISS in our DFT code: both charges' relaxations, the points of both curves, and the searches for lower electronic states (216 atoms): 204 s on one H100.", "HISS relaxation of the perfect supercell, and band edges in the primitive cell, in our DFT code (216 atoms): 27 s on one H200.", "r²SCAN in our DFT code: both charges' relaxations, the points of both curves, and the searches for lower electronic states (216 atoms): 1,077 s on 32 vCPUs (AMD EPYC 9755).", "r²SCAN relaxation of the perfect supercell, and band edges in the primitive cell, in our DFT code (216 atoms): 27 s on 32 vCPUs (Intel Xeon)."]}